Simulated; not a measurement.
{"formula": "GaAs", "space_group": "F-43m", "property": "the thermal expansion, the Grüneisen parameter, and the volume and bulk modulus when warm", "method": {"name": "quasi-harmonic phonons, starting from the crystal as relaxed in r²SCAN", "program": "The DFT code; the learned potential PET-OMAD; the learned potential PET-MAD; the learned potential PET-OMat", "settings": {"functional": "PBEsol", "axes": false}, "run_in": "PBEsol", "by_quantity": ["bulk modulus: PBEsol, Reuss's bound at 300 K, on the crystal relaxed again in that", "Grüneisen parameter, linear thermal expansion: PBEsol, quasi-harmonic to first order, at 300 K, on the crystal relaxed again in that", "heat capacity: PBEsol, quasi-harmonic to first order, at constant pressure, with the electrons' part, if any, at 300 K, on the crystal relaxed again in that", "mean linear thermal expansion: PBEsol, quasi-harmonic to first order, on the crystal relaxed again in that"], "in_general": "Phonons at a few wavevectors are calculated with the crystal pulled and pushed, after relaxing it in the chosen functional. Grüneisen's relation gives the expansion, at the volume of 0 K. Further anharmonicity and magnetic disorder are left out. For 50 simple crystals at 300 K, PBEsol and r²SCAN were typically 5–10% off measurement, and one time in ten a quarter off (Adachi, 2009; Corruccini and Gniewek, 1961; others). The DFT code gives the forces and stresses. Our own scripts take the compliance and the phonons by finite differences, and sum over the modes. Learned potentials, on structures that they relaxed, usually guide the choice of wavevectors and swelling.", "caveats": ["Learned potentials only chose its wavevectors and screened its stability.", "This first-order formula was chosen here over the full quasi-harmonic one because it matched measured expansions better, and this crystal may have been among those compared."]}, "caution": "Some of these results are doubtful; see the notes after them.", "structure": {"cell": {"a": 5.666}, "sites": [["Ga", "4a", 0, 0, 0], ["As", "4c", 0.25, 0.25, 0.25]], "relaxed_in": "r²SCAN", "starting_structure": "a measured one from the Crystallography Open Database"}, "values": {"mean_linear_thermal_expansion_at_300_K_by_PBEsol_in_10⁻⁶/K": 6.3, "mean_linear_thermal_expansion_from_300_to_1000_K_by_PBEsol_in_10⁻⁶/K": 6.8, "mean_Grüneisen_parameter_at_300_K_by_PBEsol": 0.76, "thermal_pressure_coefficient_at_300_K_by_PBEsol_in_MPa/K": 1.29, "Reuss_bulk_modulus_at_300_K_by_PBEsol_in_GPa": "67.5 (and 69.4 at 0 K without vibrations)", "heat_capacity_at_constant_pressure_at_300_K_by_PBEsol_in_J/(K·mol_of_atoms)": 23.4, "volume_at_300_K_with_vibrations_by_PBEsol_in_Å³_per_atom": "22.81 (and 22.65 without them)", "mean_linear_thermal_expansion_at_300_K_in_the_full_quasi-harmonic_approximation_by_PBEsol_in_10⁻⁶/K": 6.5, "share_of_the_positive_part_of_the_expansion_at_300_K_that_modes_with_a_negative_Grüneisen_parameter_cancel_by_PBEsol_in_%": 14}, "notes_on_the_results": {"notes": ["Thermal expansion, quasi-harmonic to first order, in the DFT code with PBEsol, after relaxing the crystal again in that method, to 22.65 Å³ per atom. The phonons are frozen waves at 6 special wavevectors, in supercells of up to 12 atoms, with the crystal pulled and pushed by up to 0.8%. The wavevectors were chosen by the learned potentials PET-OMAD and PET-MAD, which give 6.2 and 7.1 × 10⁻⁶/K for the mean coefficient, on structures that the potentials relaxed and DFT didn't. In our tests such a set typically missed a denser one's mean coefficient by 1%, and one time in ten by 4%.", "At 300 K the mean linear coefficient is 6.3 × 10⁻⁶/K. The mean coefficient is 2.6 at 100 K, 5.4 at 200 K, 6.6 at 400 K, 6.8 at 500 K, 6.9 at 700 K, 7.0 at 1000 K and 7.0 at 1300 K, and averages 6.8 from 300 to 1000 K. The modes and the stiffness are kept as at 0 K, so a real crystal's coefficient usually rises further when hot.", "At 300 K the coefficient is the mean Grüneisen parameter, 0.76, times the heat capacity, 1.70 J/(K cm³), over three times the bulk modulus, 68.3 GPa by Reuss's bound, all at the volume that zero-point motion gives at 0 K. The first two multiply to the thermal pressure coefficient, by which the pressure rises at fixed volume: 1.29 MPa/K. The full quasi-harmonic approximation, which lets the crystal soften as it swells and here, as a simplification, takes each frequency as a straight line in the strain, gives 6.5 × 10⁻⁶/K, and in insulators tends to overshoot.", "The lowest third of the modes, at 77 cm⁻¹ on average and with 55% of their kinetic energy on Ga, have a Grüneisen parameter of −0.28, and add −0.8 × 10⁻⁶/K to the mean coefficient. For the middle third (197 cm⁻¹, 51% on As) those are 1.22 and 3.3, and for the highest (255 cm⁻¹, 54% on As) 1.43 and 3.8. In our test, a finer set of wavevectors typically moved such a parameter by under 0.1, but by up to 0.4, and a frequency by up to 6%. Modes with a negative Grüneisen parameter cancel 14% of what the rest adds.", "Zero-point motion changes the static crystal's volume by +0.38%, and warming to 300 K by a further +0.32%, which makes 22.81 Å³ per atom. That takes the bulk modulus from the static crystal's 69.4 GPa to 67.5. The heat capacity at 300 K is 23.3 J/(K·mol of atoms) at constant volume, and 23.4 at constant pressure.", "The calculated modes' frequencies follow, in cm⁻¹ at the volume of 0 K, with each one's Grüneisen parameter under an even pressure in brackets. At q = (1/6, 1/6, 1/6), which stands for 7.4% of the zone: 2 × 39 (−0.10), 86 (1.22), 2 × 258 (1.29), 274 (1.11). At L, which stands for 3.7% of the zone: 2 × 58 (−1.31), 201 (0.55), 230 (1.68), 2 × 254 (1.45). At q = (1/2, 1/6, 1/6), which stands for 22.2% of the zone: 64 (−0.47), 77 (0.18), 135 (1.13), 246 (1.45), 250 (1.48), 264 (1.18). At q = (1/2, 1/2, 1/6), which stands for 22.2% of the zone: 67 (−0.63), 88 (0.12), 165 (0.96), 230 (1.46), 250 (1.48), 261 (1.40). At q = (5/6, 1/6, 1/6), which stands for 22.2% of the zone: 74 (−1.10), 92 (−0.26), 186 (1.21), 229 (1.26), 246 (1.64), 255 (1.52). At q = (5/6, 1/2, 1/6), which stands for 22.2% of the zone: 85 (−0.26), 103 (0.02), 179 (1.08), 212 (1.42), 247 (1.63), 259 (1.51). Here q is in the reciprocal axes of the conventional cell.", "In DFT the crystal is stable at the wavevectors that were calculated, near the volume that zero-point motion gives it, and hasn't been tested elsewhere. It is stable throughout the zone in the learned potentials PET-OMAD, PET-MAD and PET-OMat, on structures that the potentials relaxed and DFT didn't. Left out are defects, melting and other changes of phase, and any anharmonicity beyond the modes' shift with strain."], "on_the_method": {"caveats": ["The wavevectors were chosen by the learned potentials PET-OMAD and PET-MAD, which give 6.2 and 7.1 × 10⁻⁶/K for the mean coefficient, on structures that the potentials relaxed and DFT didn't. In our tests such a set typically missed a denser one's mean coefficient by 1%, and one time in ten by 4%.", "For the middle third (197 cm⁻¹, 51% on As) those are 1.22 and 3.3, and for the highest (255 cm⁻¹, 54% on As) 1.43 and 3.8. In our test, a finer set of wavevectors typically moved such a parameter by under 0.1, but by up to 0.4, and a frequency by up to 6%."]}}, "run_times": {"this_calculation": ["PBEsol single point, 12 runs: from 1 s (2 atoms, 9×9×9 k-mesh) to 44 s (4 atoms, 500 k-points) on 4 vCPUs (Intel Xeon), summing to 1.9 min.", "PBEsol single point, 34 runs (12 atoms): from 13 s (210 k-points) to 67 s (200 k-points) on 16 vCPUs (Intel Xeon), summing to 12 min.", "PBEsol relaxation (2 atoms, 7×7×7 k-mesh, 4 steps): 4 s on 4 vCPUs (Intel Xeon).", "The learned potential PET-OMAD, relaxation, and quasi-harmonic phonons in supercells (2-atom unit cell): 17 s on 4 vCPUs (AMD EPYC).", "The learned potential PET-MAD, relaxation, and quasi-harmonic phonons in supercells (2-atom unit cell): 23 s on 4 vCPUs (AMD EPYC).", "The learned potential PET-OMat, relaxation, and quasi-harmonic phonons in supercells (2-atom unit cell): 15 s on 4 vCPUs (AMD EPYC).", "Together these used 3.4 vCPU-hours."]}}